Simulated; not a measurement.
{"formula": "AgMg2AlSe4", "space_group": "I-42m", "property": "surface energy and band edges", "of": {"face": "(1 0 1)", "termination": "half a plane of Ag, with Se at 0.78 Å beneath it as cut"}, "method": {"name": "r²SCAN+rVV10 on a slab, with HSE06 for the band edges that are marked so", "program": "dft", "known_error": "In our tests on ten faces, ionisation energies were on average 0.4 eV off in HSE06 and 0.8 in r²SCAN, and up to 1.1 and 1.7 too low (MgO), and seven faces' affinities 0.3 and 0.4 eV off on average, and up to 0.9 and 1.2; the surface energy is untested."}, "notes": ["The band edges are the crystal's own, and leave out the face's states in the gap.", "The cut leaves half of one plane on each side, and a face that ends in a whole plane can have very different values.", "The cut breaks 5.2 Ag–Se (2.66 Å) and 5.2 Mg–Se (2.56 Å) bonds per nm², for the two new faces together.", "The slab is bare and stoichiometric. A learned potential (PET-OMat) chose its cut and starting positions, from which r²SCAN+rVV10 relaxed it, with its middle held. A reconstruction may have been missed.", "The remaining notes are on the crystal's structure and ground state.", "r²SCAN+rVV10 puts Cu's and Ag's filled d levels too high, so such a compound's gap is typically 0.6 to 1.1 eV too narrow, and can close."], "caution": "Some of these results are doubtful; see the notes after them.", "values": {"surface_energy_J_per_m2": 0.64, "ionisation_energy_eV": 6.07, "electron_affinity_eV": 3.7, "ionisation_energy_hse06_eV": 6.46, "electron_affinity_hse06_eV": 3.55, "gap_at_face_eV": 1.94, "filled_surface_states_above_valence_top_eV": 0.43, "tensile_surface_stress_averaged_over_directions_N_per_m": -0.1, "outer_atoms_move_out_from_slab_middle_A": {"Ag": -1.04}}, "structure": {"cell": {"a": 5.972, "c": 11.287}, "sites": [["Ag", "2a", 0, 0, 0], ["Mg", "4d", 0, 0.5, 0.25], ["Al", "2b", 0, 0, 0.5], ["Se", "8i", 0.2305, 0.2305, 0.3775]], "relaxed_in": "r²SCAN+rVV10", "starting_structure": "a calculated one from the Alexandria database", "slab": {"atoms": 64, "thickness_A": 21.1, "surface_cell": {"a": 5.97, "b": 12.77, "gamma": 90.0}}}, "ground_state": {"method": "r²SCAN+rVV10", "program": "dft", "energy_above_hull_meV_per_atom": 10, "magnetic_order": "none"}, "notes_on_the_results": {"notes": ["Relaxing moves Ag atoms by up to 1.1 Å, so the values are of a face that has rearranged, and may no longer end as it was cut."]}, "run_times": {"this_property": ["The learned potential PET-OMat, first guess at the structure, which DFT may not use (8 atoms): 9 s on 4 vCPUs (Intel Xeon).", "The learned potential PET-OMat, screening and relaxations of candidate slabs, 3 runs (at most 128 atoms): from 61 s (1 face) to 5.6 min (13 faces) on 16 vCPUs, summing to 8.0 min.", "r²SCAN+rVV10 single point, 5 runs (cell with vacuum): from 17 s (48 atoms, 3 k-points) to 53 s (64 atoms, 8 k-points) on 16 vCPUs (AMD EPYC), summing to 2.3 min.", "r²SCAN+rVV10 single point, 8 runs: from 13 s (8 atoms, 54 k-points) to 74 s (48 atoms, 8 k-points, cell with vacuum) on 4 vCPUs, summing to 4.0 min.", "r²SCAN+rVV10 relaxation in a fixed cell, 2 runs (cell with vacuum, 5 steps): 52 s (24 atoms, 9 k-points) and 2.6 min (48 atoms, 6 k-points) on 4 vCPUs.", "r²SCAN+rVV10 relaxation in a fixed cell, 4 runs (cell with vacuum): from 18 s (24 atoms, 9 k-points, 5 steps) to 73 s (64 atoms, 6 k-points, 5 steps) on 16 vCPUs (AMD EPYC), summing to 2.5 min.", "r²SCAN+rVV10 single point with band energies, 3 runs (cell with vacuum): from 42 s (40 atoms, 9 k-points, bands at 13 k-points) to 2.7 min (64 atoms, 8 k-points, bands at 18 k-points) on 16 vCPUs (AMD EPYC), summing to 4.1 min.", "r²SCAN+rVV10 single point with band energies, 2 runs (8 atoms, bands at 1 k-point): 7 s (32 k-points) and 8 s (75 k-points) on 4 vCPUs (AMD EPYC).", "HSE06 single point with band energies (8 atoms, 75 k-points, bands at 1 k-point): 34 s on 16 vCPUs (AMD EPYC).", "HSE06 single point, 3 runs (cell with vacuum): from 2.5 min (24 atoms, 4 k-points) to 56 min (48 atoms, 3 k-points) on 16 vCPUs (AMD EPYC), summing to 63 min.", "Together these used 22 vCPU-hours.", "These runs were for 3 cuts of its faces together."]}}